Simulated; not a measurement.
{"formula": "La4IrTe3", "space_group": "Cmmm", "property": "Mössbauer parameters", "of": {"nucleus": "193Ir"}, "method": {"name": "r²SCAN+rVV10", "program": "dft", "known_error": "These runs use's own PAW data, which differ from the ground state's."}, "notes": ["Spin–orbit coupling is left out, which can move the gradients at and beside Ir and Te. In our tests it moved some heavy elements' by next to nothing, and Bi's in Bi₂Se₃ by over half."], "caution": "The crystal's structure or ground state is in some doubt; see the notes after the results.", "values": {"sites": {"Ir": {"isomer_shift_mm_per_s": 3.34, "quadrupole_splitting_mm_per_s": -6.33, "Vzz_1e21_V_per_m2": -40.7, "asymmetry": 0.22, "Vzz_axis": "along b (towards a neighbouring La)"}}}, "structure": {"cell": {"a": 9.236, "b": 12.893, "c": 4.361}, "sites": [["La", "4g", 0.2928, 0, 0], ["La", "4j", 0, 0.261, 0.5], ["Ir", "2c", 0.5, 0, 0.5], ["Te", "2d", 0, 0, 0.5], ["Te", "4e", 0.25, 0.25, 0]], "relaxed_in": "r²SCAN+rVV10", "starting_structure": "a calculated one from the Alexandria database"}, "ground_state": {"method": "r²SCAN+rVV10", "program": "dft", "energy_above_hull_meV_per_atom": 35, "magnetic_order": "none"}, "notes_on_the_results": {"notes": ["The parameters are for atoms at rest. Velocities are for the γ ray of 73 keV. The splitting has the sign of eQVzz, for the ground level's tabulated quadrupole moment Q of +751 mb (Stone, IAEA, INDC(NDS)-0833, 2021).", "By Löwdin's projections in the DFT code, Ir's d orbitals hold 8.10 electrons, and dxy + dx²−y² − (dxz + dyz)/2 − dz² is +0.05, with z along the axis of Vzz. These counts move charge from anions to cations, so they compare only between sites with like neighbours, and to about 0.03 electron. A positive imbalance makes Vzz more positive, but uneven p orbitals, which aren't counted, often outweigh it.", "The isomer shift is against Ir metal, from the density at the nucleus by a straight line that is fitted to the measured shifts of 7 sites. So few sites make the known error itself unsure, and five of them are complex ions, which we calculated in salts of our own choice.", "The remaining notes are on the crystal's structure and ground state.", "Another structure of this formula, one built by analogy with a form of La₄GaTe₃, in space group P2/c, lies 28 meV per atom below the crystal."]}, "run_times": {"this_property": ["r²SCAN+rVV10 single point with electric field gradients (8 atoms, 1,620 k-points): 2.2 min on 4 vCPUs (Intel Xeon).", "r²SCAN+rVV10 single point with electric field gradients on a coarser k-mesh as a check (8 atoms, 768 k-points): 1.7 min on 4 vCPUs (Intel Xeon).", "r²SCAN+rVV10 single point (8 atoms, 336 k-points): 48 s on 4 vCPUs (AMD EPYC).", "Together these used 19 vCPU-minutes."]}}